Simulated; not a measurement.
{"material": "amorphous SiO₂/largely crystalline HfO₂ with an oxide layer of 75% B and 25% Nb", "family": "dipole layers between amorphous silica and largely crystalline hafnia", "design": {"dopant": "Nb", "codopant": "B", "share": 75}, "added_cations_1e14_per_cm2": {"B": 5.44, "Nb": 1.81}, "method": "Learned potentials made this structure. NEP89 quenched the two films, and PET-MAD relaxed them, and then, with every mass set to 25 u, melted the middle of the stack at 5000 K, held it at 3200 K for 4.5 ps, cooled it to 1400 K in 9 ps and then to 100 K, and relaxed it. r²SCAN at 500 eV (PAW, Γ point, dipole correction) then relaxed it for up to 12 steps, towards 0.12 eV/Å. Atoms tagged 0 stayed where the potentials put them, and those tagged 2 moved as one body. The undoped stacks' and crystalline oxides' values were calculated beforehand in the DFT code, with the same PAW files. A threshold shift is the vacuum step of a blank, which is the same stack with a layer of HfO₂, less this stack's.", "check_against_measurements": "This method missed its check: for six elements, differences between mean shifts were 0.32 V off, where 0.25 was allowed and predicting no change gives 0.44. That supports a large change's direction, and not its size. The other quantities are unchecked. No measured shift was compared for B. No measured shift was compared for Nb.", "limits": "There is no silicon channel, gate metal or fixed charge, and the layer was put at the interface by hand. The potentials have no explicit long-range electrostatics. PET-MAD's energies favour large dipoles more than r²SCAN's do, so it probably exaggerates differences between layers. The slab's free faces can set its gap. The melt's height is fixed by an assumed volume for each oxide, which the added thickness mostly repeats.", "note": "This is one small glass. Its step scatters from glass to glass by 0.6 to 1.2 V, depending on the layer, so only the mean of many is a prediction. A state's shares are as the DFT code divides it among the atoms, and another division would give other shares.", "zero_of_the_shifts": "The blank only adds HfO₂ to HfO₂, which should shift nothing, yet its vacuum step lies 0.26 ± 0.05 V from that of the stack with no layer, for an unknown cause. So the zero of these shifts is unsure by about that much, and those from the blank were mostly more negative than the measured ones. This layer's mean shift is negative from the blank and positive from the stack with no layer, so the calculation doesn't show which way it moves a threshold.", "threshold_shift_of_all_cells_V": {"mean": -0.099, "standard_error": 0.079, "cells": 126, "mean_from_the_stack_with_no_layer": 0.168}, "r2SCAN": {"vacuum_step_hafnia_less_silica_eV": -1.54, "slab_gap_eV": 3.91, "highest_filled_state_shares": {"Si": 0.0, "O": 0.93, "Hf": 0.07, "B": 0.0, "Nb": 0.0}, "lowest_empty_state_shares": {"Si": 0.01, "O": 0.31, "Hf": 0.09, "B": 0.01, "Nb": 0.58}, "threshold_shift_V": -0.542, "largest_force_left_eV_per_angstrom": 0.069, "dopants": {"B": {"effective_coordination_number": 3.1, "oxygen_bond_angstrom": 1.391, "share_of_its_oxygens_on_Si": 0.06, "share_of_its_oxygens_on_Hf": 0.94}, "Nb": {"effective_coordination_number": 3.41, "oxygen_bond_angstrom": 1.837, "share_of_its_oxygens_on_Si": 0.12, "share_of_its_oxygens_on_Hf": 0.62}}, "Si_O_Si_bridges": 45, "oxygens_on_one_Si": 6, "O_O_bonds": 0}, "structure_from_the_learned_potentials": {"cell_angstrom": [10.5, 10.5, 29.0], "elements": "Si Si Si O O Si O Si O O O O O Si O Si O Si O O O Si O O Si O O O O O Si Si Si O Si Si O Si O O O O Si O Si O O O O O Si Si O O O Si Si O O O Si O O Si O O O O O O O O Hf O O O Hf O O O O O O O O O O O Hf Hf O O O O Hf O Hf Hf Hf Hf Hf O O O O Hf O Hf O Hf Hf O O O O Hf O O Hf O Hf Hf Hf O O Hf Hf O Hf Hf O O O O Hf O O O O O O O O O O B O B O O B O O O O Nb O B O B O O O Nb O B", "tags": "1000001001111010101000100000111111001100000110100011111111101111011010001222122122122221111112211121212112121222112111222112211122122121112212211111111111111111111111", "positions_angstrom": [[4.47, 5.785, 11.832], [4.351, 6.326, 8.871], [2.448, 8.462, 8.022], [2.838, 4.144, 6.182], [7.627, 9.33, 5.324], [5.653, 1.527, 7.772], [5.186, 0.709, 9.08], [7.677, 0.293, 6.019], [6.146, 0.677, 6.452], [2.317, 8.313, 13.899], [8.675, 5.741, 12.225], [6.052, 5.392, 11.748], [3.474, 4.692, 12.49], [7.079, 5.138, 6.125], [8.554, 10.253, 11.954], [1.261, 4.443, 6.432], [3.939, 6.28, 10.408], [0.442, 7.311, 6.373], [5.526, 1.663, 15.775], [1.574, 8.473, 6.639], [0.241, 3.421, 5.631], [9.214, 2.897, 5.947], [7.561, 10.389, 14.526], [8.537, 1.519, 5.288], [8.112, 7.9, 5.955], [5.745, 7.101, 8.713], [7.882, 7.853, 7.576], [10.353, 6.924, 7.824], [9.973, 4.179, 10.315], [1.083, 2.16, 9.54], [0.0, 7.709, 9.33], [9.515, 10.344, 10.65], [10.071, 5.397, 11.427], [0.044, 6.678, 10.564], [7.291, 6.694, 8.565], [4.309, 4.074, 6.861], [4.763, 9.254, 10.842], [7.342, 6.402, 11.561], [3.362, 9.729, 8.37], [4.557, 2.524, 7.173], [8.149, 4.062, 5.563], [8.451, 0.153, 7.437], [8.473, 1.536, 8.305], [9.521, 8.951, 9.779], [4.066, 10.289, 9.758], [7.405, 5.312, 7.716], [1.457, 8.395, 9.288], [3.285, 7.091, 7.937], [7.002, 2.208, 8.375], [9.685, 7.836, 5.52], [5.337, 8.597, 12.23], [10.065, 8.264, 15.24], [7.881, 6.509, 10.023], [2.279, 8.248, 16.806], [9.927, 0.88, 13.949], [8.851, 10.234, 13.556], [1.607, 1.377, 10.88], [8.973, 1.083, 9.76], [0.737, 4.939, 12.49], [4.376, 4.826, 8.295], [2.039, 4.109, 11.941], [4.528, 6.355, 18.126], [2.07, 4.384, 10.342], [0.832, 3.76, 9.486], [0.984, 4.418, 8.052], [3.024, 0.668, 10.61], [0.505, 0.24, 11.184], [9.368, 2.627, 7.545], [9.426, 8.735, 13.848], [7.318, 6.586, 5.39], [1.026, 5.926, 5.794], [5.529, 4.662, 5.935], [9.286, 8.27, 18.509], [3.861, 6.371, 21.889], [6.348, 1.124, 23.648], [3.861, 9.87, 21.891], [6.631, 3.046, 19.599], [6.39, 6.371, 21.692], [1.143, 6.367, 21.713], [8.594, 2.158, 19.014], [6.347, 4.622, 23.646], [3.548, 1.117, 23.709], [5.841, 1.172, 19.963], [8.788, 8.118, 23.712], [1.102, 4.617, 23.669], [6.348, 8.127, 23.642], [9.117, 2.864, 21.897], [6.315, 2.882, 17.678], [6.507, 9.817, 19.492], [4.01, 8.457, 17.976], [5.199, 8.215, 19.885], [9.208, 1.832, 16.743], [2.543, 4.669, 19.57], [6.39, 9.878, 21.688], [2.4, 6.368, 23.292], [9.058, 8.224, 16.529], [1.261, 6.284, 19.51], [0.308, 1.606, 15.534], [10.235, 1.116, 22.192], [5.894, 10.254, 15.515], [7.641, 9.869, 23.276], [2.505, 7.878, 19.45], [1.144, 9.869, 21.711], [6.049, 9.7, 17.569], [10.379, 4.502, 19.992], [2.399, 2.866, 23.292], [6.998, 6.279, 17.535], [10.232, 4.615, 22.194], [1.206, 2.21, 17.78], [7.64, 6.368, 23.279], [2.399, 9.868, 23.293], [9.117, 9.866, 21.895], [0.055, 8.131, 20.094], [2.496, 1.264, 20.19], [6.392, 2.867, 21.689], [1.625, 2.881, 19.662], [0.605, 9.513, 15.669], [8.548, 10.281, 19.045], [7.64, 2.865, 23.278], [3.548, 8.118, 23.708], [4.979, 4.62, 22.173], [3.362, 5.018, 17.22], [6.275, 6.349, 19.424], [1.145, 2.862, 21.71], [3.863, 2.869, 21.893], [10.348, 5.149, 16.124], [1.78, 9.911, 19.682], [2.286, 1.369, 15.905], [4.978, 8.122, 22.17], [4.98, 1.12, 22.172], [3.384, 10.159, 18.555], [1.104, 8.119, 23.669], [8.786, 4.615, 23.71], [8.441, 5.111, 15.363], [10.233, 8.118, 22.194], [0.494, 3.548, 15.258], [0.634, 9.551, 17.998], [7.638, 7.971, 19.543], [1.104, 1.12, 23.669], [8.79, 1.114, 23.711], [5.388, 4.568, 20.024], [9.118, 6.368, 21.9], [3.547, 4.62, 23.707], [7.938, 4.808, 19.575], [4.406, 7.216, 12.657], [5.709, 2.822, 16.456], [10.404, 0.999, 19.985], [2.38, 2.15, 17.001], [3.384, 3.011, 17.361], [0.224, 6.806, 15.142], [1.271, 9.126, 16.826], [5.151, 9.413, 13.598], [3.344, 5.97, 15.462], [1.448, 5.535, 17.465], [9.737, 6.225, 18.516], [6.731, 5.583, 15.853], [6.012, 6.831, 14.81], [9.215, 0.92, 19.34], [6.789, 7.883, 11.959], [9.275, 4.907, 19.053], [5.426, 4.103, 15.912], [1.83, 2.489, 12.088], [4.468, 8.832, 15.962], [3.705, 7.648, 14.641], [9.385, 4.007, 17.786], [9.064, 2.671, 17.755]]}, "structure_after_r2SCAN": {"cell_angstrom": [10.5, 10.5, 29.0], "elements": "Si Si Si O O Si O Si O O O O O Si O Si O Si O O O Si O O Si O O O O O Si Si Si O Si Si O Si O O O O Si O Si O O O O O Si Si O O O Si Si O O O Si O O Si O O O O O O O O Hf O O O Hf O O O O O O O O O O O Hf Hf O O O O Hf O Hf Hf Hf Hf Hf O O O O Hf O Hf O Hf Hf O O O O Hf O O Hf O Hf Hf Hf O O Hf Hf O Hf Hf O O O O Hf O O O O O O O O O O B O B O O B O O O O Nb O B O B O O O Nb O B", "tags": "1000001001111010101000100000111111001100000110100011111111101111011010001222122122122221111112211121212112121222112111222112211122122121112212211111111111111111111111", "positions_angstrom": [[4.509, 5.762, 11.814], [4.351, 6.326, 8.871], [2.448, 8.462, 8.022], [2.838, 4.144, 6.182], [7.627, 9.33, 5.324], [5.653, 1.527, 7.772], [5.198, 0.698, 9.075], [7.677, 0.293, 6.019], [6.146, 0.677, 6.452], [2.334, 8.284, 13.788], [8.71, 5.726, 12.208], [6.087, 5.369, 11.7], [3.523, 4.658, 12.468], [7.079, 5.138, 6.125], [8.565, 10.248, 11.897], [1.261, 4.443, 6.432], [3.944, 6.271, 10.408], [0.442, 7.311, 6.373], [5.577, 1.578, 15.708], [1.574, 8.473, 6.639], [0.241, 3.421, 5.631], [9.214, 2.897, 5.947], [7.654, 10.346, 14.464], [8.537, 1.519, 5.288], [8.112, 7.9, 5.955], [5.745, 7.101, 8.713], [7.882, 7.853, 7.576], [10.353, 6.924, 7.824], [10.013, 4.16, 10.316], [1.136, 2.147, 9.52], [0.013, 7.7, 9.326], [9.54, 10.34, 10.609], [10.108, 5.386, 11.416], [0.068, 6.669, 10.557], [7.291, 6.694, 8.565], [4.309, 4.074, 6.861], [4.772, 9.205, 10.801], [7.377, 6.384, 11.542], [3.362, 9.729, 8.37], [4.557, 2.524, 7.173], [8.149, 4.062, 5.563], [8.451, 0.153, 7.437], [8.473, 1.536, 8.305], [9.534, 8.949, 9.745], [4.081, 10.27, 9.75], [7.405, 5.312, 7.716], [1.468, 8.387, 9.29], [3.285, 7.091, 7.937], [7.002, 2.208, 8.375], [9.685, 7.836, 5.52], [5.363, 8.566, 12.19], [10.146, 8.215, 15.113], [7.912, 6.503, 10.006], [2.472, 8.142, 16.55], [10.018, 0.826, 13.851], [8.926, 10.195, 13.479], [1.636, 1.358, 10.865], [9.004, 1.098, 9.746], [0.785, 4.936, 12.474], [4.376, 4.826, 8.295], [2.08, 4.09, 11.928], [4.701, 6.218, 17.925], [2.107, 4.363, 10.332], [0.865, 3.744, 9.48], [0.984, 4.418, 8.052], [3.057, 0.648, 10.62], [0.532, 0.219, 11.146], [9.368, 2.627, 7.545], [9.495, 8.684, 13.728], [7.318, 6.586, 5.39], [1.026, 5.926, 5.794], [5.529, 4.662, 5.935], [9.478, 8.144, 18.366], [4.134, 6.257, 21.725], [6.622, 1.011, 23.484], [4.134, 9.757, 21.727], [6.871, 2.936, 19.451], [6.664, 6.258, 21.527], [1.417, 6.253, 21.548], [8.835, 2.044, 18.882], [6.621, 4.509, 23.481], [3.822, 1.004, 23.545], [6.066, 1.064, 19.81], [9.061, 8.005, 23.547], [1.376, 4.504, 23.504], [6.622, 8.014, 23.477], [9.391, 2.75, 21.733], [6.578, 2.8, 17.511], [6.733, 9.708, 19.337], [4.215, 8.345, 17.854], [5.41, 8.104, 19.713], [9.348, 1.743, 16.576], [2.77, 4.603, 19.511], [6.663, 9.764, 21.523], [2.673, 6.254, 23.128], [9.151, 8.215, 16.403], [1.494, 6.152, 19.349], [0.472, 1.52, 15.409], [10.509, 1.002, 22.028], [5.977, 10.176, 15.4], [7.914, 9.756, 23.112], [2.719, 7.777, 19.267], [1.418, 9.756, 21.547], [6.208, 9.608, 17.445], [10.603, 4.409, 19.822], [2.673, 2.753, 23.127], [7.204, 6.223, 17.398], [10.506, 4.502, 22.03], [1.277, 1.924, 17.65], [7.914, 6.255, 23.114], [2.673, 9.755, 23.128], [9.391, 9.753, 21.731], [0.279, 8.021, 19.935], [2.727, 1.137, 20.026], [6.666, 2.754, 21.525], [1.922, 2.761, 19.453], [0.732, 9.439, 15.514], [8.755, 10.168, 18.899], [7.914, 2.752, 23.114], [3.821, 8.004, 23.544], [5.252, 4.507, 22.008], [3.576, 4.867, 17.035], [6.494, 6.236, 19.268], [1.418, 2.749, 21.545], [4.137, 2.756, 21.729], [10.492, 5.057, 16.014], [1.956, 9.801, 19.5], [2.488, 1.324, 15.758], [5.252, 8.008, 22.006], [5.254, 1.007, 22.008], [3.506, 10.054, 18.298], [1.377, 8.006, 23.505], [9.06, 4.502, 23.545], [8.562, 4.92, 15.276], [10.507, 8.005, 22.03], [0.662, 3.463, 15.154], [0.824, 9.367, 17.822], [7.849, 7.863, 19.426], [1.378, 1.006, 23.505], [9.064, 1.001, 23.546], [5.624, 4.447, 19.853], [9.391, 6.254, 21.735], [3.82, 4.506, 23.543], [8.163, 4.704, 19.429], [4.463, 7.182, 12.652], [5.826, 2.717, 16.375], [10.627, 0.844, 19.83], [2.485, 1.974, 16.931], [3.383, 2.859, 17.505], [0.29, 6.747, 15.057], [1.436, 8.998, 16.628], [5.2, 9.434, 13.517], [3.385, 5.835, 15.289], [1.651, 5.376, 17.327], [9.932, 6.112, 18.324], [6.866, 5.428, 15.766], [6.203, 6.634, 14.676], [9.439, 0.796, 19.187], [6.822, 7.866, 11.929], [9.496, 4.792, 18.899], [5.411, 4.002, 15.912], [1.854, 2.471, 12.074], [4.679, 8.666, 15.849], [3.65, 7.587, 14.612], [9.587, 3.89, 17.649], [9.258, 2.558, 17.611]]}, "run_times": ["melt and quench of 2 cells with the learned potential PET-MAD, 64 runs (166 atoms): 2,622 to 7,358 s each on 4 vCPUs (AMD EPYC, Intel Xeon).", "r²SCAN relaxation, 128 runs (166 atoms): 108 to 1,376 s each on 16 vCPUs (AMD EPYC, Intel Xeon).", "HSE06 single point, 4 runs (166 atoms): 600 to 848 s each on 16 vCPUs (AMD EPYC, Intel Xeon)."]}